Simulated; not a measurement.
{"formula": "Pb8Y6OF32", "space_group": "R-3", "property": "Bader charges", "method": {"name": "r²SCAN, with Bader's analysis of the density", "program": "our DFT code", "known_error": "In our tests on over 100 crystals, our DFT code's and VASP's mean charges of an element differed by 0.01 e in the median, and by about 0.3 e at most, in perchlorates, where our DFT code's match a calculation with all the electrons."}, "notes": ["A Bader charge is not an oxidation state: in a salt it's usually smaller, and in an alloy it also counts how the atoms share the space.", "Our own script averages the atoms' charges, and gives any maximum of the density on a bond between two like atoms of a non-metal or metalloid to those atoms.", "The values leave out spin–orbit coupling.", "The remaining notes are on the crystal's structure and ground state.", "The gap of a halide in r²SCAN is typically 25 to 35% too narrow, by our tests.", "With spin–orbit coupling a gap in r²SCAN is usually too narrow, so it needn't be nearer the real one than the gap without."], "caution": "The crystal's structure or ground state is in some doubt; see the notes after the results.", "values": {"mean_charges_e": {"Pb": 1.61, "Y": 2.41, "O": -1.25, "F": -0.81}, "mean_basin_volumes_Å3": {"Pb": 20.6, "Y": 11.6, "O": 13.1, "F": 13.7}}, "structure": {"cell": {"a": 10.935, "c": 19.938}, "sites": [["Pb", "6c", 0, 0, 0.2665], ["Pb", "18f", 0.0383, 0.2124, 0.9213], ["Y", "18f", 0.0588, 0.2541, 0.4135], ["O", "3a", 0, 0, 0], ["F", "6c", 0, 0, 0.1421], ["F", "18f", 0.047, 0.5777, 0.1667], ["F", "18f", 0.0419, 0.257, 0.0433], ["F", "18f", 0.0367, 0.158, 0.6132], ["F", "18f", 0.0362, 0.2313, 0.7795], ["F", "18f", 0.0574, 0.2543, 0.2974]], "relaxed_in": "r²SCAN", "starting_structure": "a measured one from the Crystallography Open Database"}, "ground_state": {"method": "r²SCAN", "program": "our DFT code", "energy_above_hull_meV_per_atom": 22, "magnetic_order": "none"}, "notes_on_the_results": {"notes": ["The remaining notes are on the crystal's structure and ground state.", "The ground state's band edges weren't searched for again with spin–orbit coupling, so its gap with that may be too wide."]}, "run_times": {"this_property": ["Our DFT code, r²SCAN single point with Bader charges (47 atoms, 4×4×4 k-mesh): 31 s on 16 vCPUs (Intel Xeon)."]}}